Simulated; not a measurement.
{"formula": "YAu2", "space_group": "I4/mmm", "property": "relaxed structure and ground state", "method": {"name": "rev-vdW-DF2", "program": "VASP 6.6.1", "in_general": "The crystal is relaxed with density functional theory in VASP, a plane-wave PAW code, using rev-vdW-DF2, a nonlocal van der Waals functional, with spin. DFT starts from a learned potential's guess (PET-MAD or PET-OMat) where that lies near the starting structure, and from the starting structure too where the guess goes far. A few collinear magnetic orders are tried wherever a moment survives, and the relaxation keeps the starting symmetry unless such an order lowers it. All this is at 0 K, for perfectly ordered crystals, without zero-point energy, spin–orbit coupling or a Hubbard U. VASP gives the energies, forces and stresses, and our own optimiser moves the atoms and the cell, with the stress corrected for the finite cutoff."}, "structure": {"cell": {"a": 3.719, "c": 9.007}, "sites": [["Y", "2a", 0, 0, 0], ["Au", "4e", 0, 0, 0.3348]], "relaxed_in": "rev-vdW-DF2", "starting_structure": "a calculated one from the Materials Project", "before_relaxation": {"space_group": "I4/mmm", "cell": {"a": 3.723, "c": 9.031}, "sites": [["Y", "2a", 0, 0, 0], ["Au", "4e", 0, 0, 0.3349]]}}, "values": {"volume_Å3_per_atom": 20.76, "density_g_per_cm3": 12.88, "formation_energy_eV_per_atom": -0.916, "band_gap_eV": 0.0, "magnetic_order": "none"}, "notes_on_the_results": {"notes": ["Relaxed YAu₂: space group I4/mmm, 3 atoms in the primitive cell, 20.76 Å³ per atom, 12.88 g/cm³", "Neighbours: Y has 10 Au at 3.02 Å. Au has 5 Au (1 at 2.98 and 4 at 3.04 Å) and 5 Y at 3.02 Å. The shortest Y–Y distance is 3.72 Å.", "Formation energy: −0.916 eV per atom, from hcp Y (space group P6_3/mmc) and fcc Au (space group Fm-3m).", "Magnetism: no moments. No lower state came from starting with parallel spins.", "Band gap (rev-vdW-DF2): none, so it is a metal. The density of states at the Fermi level, averaged over about 0.1 eV, is 0.38 per eV per atom."]}, "run_times": {"this_calculation": ["VASP, rev-vdW-DF2 single point, 3 runs (3 atoms, light settings): from 18 s (400 k-points) to 58 s (400 k-points, spin-polarised) on 16 vCPUs, summing to 1.7 min.", "The learned potential PET-OMat, finite-difference Hessian to precondition DFT's relaxation, 2 runs (3 atoms): 8 to 10 s each on 4 vCPUs (AMD EPYC).", "VASP, rev-vdW-DF2 relaxation, 2 runs (3 atoms, 3 steps): 83 s (288 k-points) and 2.5 min (1,728 k-points) on 16 vCPUs (AMD EPYC).", "VASP, rev-vdW-DF2 single point with band energies (3 atoms, 864 k-points, bands at 153 k-points): 58 s on 16 vCPUs (AMD EPYC).", "Together these used 1.8 vCPU-hours."]}}